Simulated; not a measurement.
{"formula": "TiV3Ga2C2", "space_group": "P3m1", "property": "optical response and colour of a metal", "method": {"name": "r²SCAN", "program": "dft", "known_error": "In our tests on 21 metals, its reflectance near 633 nm missed the measured one by 4 percentage points in the median, but by 19 to 28 in copper, TiN and AuAl₂, and in an earlier test by 38 in VN."}, "notes": ["The spectrum is that of independent particles, without local fields or spin–orbit coupling. The free electrons' damping isn't calculated, but taken as 0.1 eV. The transitions between bands are smeared by 0.1 eV, and their lifetimes, which would smooth peaks and dips, are left out.", "A reflectance is a flat surface's at normal incidence, and the colour is that of its mirror reflection in daylight. They and ε are means over polarisations. The film is free-standing and has that mean ε, and the sunlight is AM1.5G. The sphere is far smaller than the wavelength, and a value for a range is a mean over photon energy.", "The lowest plasmon is taken as the first energy at which ε₁ rises through zero with an ε₂ under 2, or under 5 if that zero is sharp. The strongest peak of energy loss can lie far higher. Over 8 eV ε₁ often grazes zero, so the plasmon can be many eV wide, and another zero could have counted. Its energy hasn't been tested against measurement."], "structure": {"cell": {"a": 2.945, "c": 12.966}, "sites": [["Ti", "1a", 0, 0, 0], ["V", "1a", 0, 0, 0.3321], ["V", "1b", "1/3", "2/3", 0.4998], ["V", "1b", "1/3", "2/3", 0.8227], ["Ga", "1a", 0, 0, 0.6611], ["Ga", "1b", "1/3", "2/3", 0.1706], ["C", "1c", "2/3", "1/3", 0.4156], ["C", "1c", "2/3", "1/3", 0.9072]], "relaxed_in": "r²SCAN", "starting_structure": "a calculated one, made by putting other elements into a structure from the Materials Project or the Crystallography Open Database and relaxing it with the learned potential PET-OMat"}, "values": {"unscreened_plasma_energy_of_free_electrons_eV": 3.01, "least_unscreened_plasma_energy_over_polarisations_eV": 2.25, "polarisation_of_plasmon_and_onset": "across c", "lowest_plasmon_eV": 18.06, "interband_onset_eV": null, "reflectance_percent": {"450 nm": 50, "550 nm": 50, "633 nm": 48, "650 nm": 49}, "permittivity_at_633_nm": {"ε1": 7.5, "ε2": 19}, "interband_ε2": {"0.5 eV": 48, "0.75 eV": 32, "1 eV": 29, "1.25 eV": 25, "1.5 eV": 21, "2 eV": 19, "3 eV": 17, "5 eV": 14}, "colour_CIELAB": {"L*": 76, "a*": -2, "b*": -1, "C*": 2}, "sunlight_absorbed_by_an_opaque_piece_percent": 47, "daylight_through_a_10_nm_film_percent": 22, "width_of_hyperbolic_range_eV": 0.0, "absorption_of_a_small_sphere_in_water_um2_per_um3": {"400 to 700 nm": 12, "700 to 1350 nm": 5.1}, "mean_interband_ε2_from_800_to_2500_nm": 29}, "ground_state": {"method": "r²SCAN", "program": "dft", "energy_above_hull_meV_per_atom": 2, "magnetic_order": "none"}, "notes_on_the_results": {"notes": ["The free electrons' plasma energy is 3.01 eV (3.3 across c and 2.2 along c). The plasmon is given for light polarised across c, where the crystal conducts best. That polarisation's ε₁ first rises through zero at 0.91 eV, but with an ε₂ of 34 that is too damped to count as a plasmon. The lowest zero that is sharp, or has little loss, is the plasmon at 18.06 eV.", "Up to 8 eV, the mean ε₂ of the transitions between bands has a local peak of 17 at 4.8 eV. For light polarised across c, the ε₂ of the transitions between bands is already over 1 at 0.3 eV, the lowest energy that is looked at, so no onset is given. A clear window, in which it stays under 1 just above the plasmon, is looked for only where the plasmon lies under 5 eV.", "At 633 nm, depending on the polarisation, it reflects 49% across c and 47% along c, a contrast of 2 points.", "Between 0.5 and 5 eV, a small sphere of it in water absorbs with its most prominent peak at 4.36 eV, where its cross-section for each volume is 29 μm² per μm³ and ε is 2.3 + 12i for the polarisation that absorbs most. By 5 eV that cross-section has risen further, to 35. The sphere's plasmon needs ε₁ near −3.5 and a small ε₂.", "From 4.81 eV to 5.40 eV, ε₁ is negative for one polarisation and positive for another, and that is the widest of several such stretches. But to count as hyperbolic it has to be larger in size than ε₂ in both, and no such range is 0.05 eV wide. Within that stretch it comes nearest at 5.08 eV, where ε is −2.6 + 13i across c and 3.9 + 14i along c."]}, "run_times": {"this_property": ["r²SCAN single point with independent-particle optics (8 atoms, 900 k-points, 96 bands, k·p interpolation between the k-points): 83 s on 4 vCPUs (AMD EPYC)."]}}